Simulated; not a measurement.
{"what": "The passage of one Cu atom through monolayer h-BN with no defect, at 4% biaxial tension.", "series": ["Metals through monolayer h-BN with no defect, at 4% biaxial tension (the metal changes)", "Cu through monolayer h-BN with no defect, under biaxial tension (the strain changes)"], "method": "Plane-wave PAW DFT in our DFT code, with a smooth cutoff about 510 eV, Gaussian smearing of 0.01 eV, a dipole correction and a search for lower electronic states at each minimum and top. Structures, and every value that names no other method, are from r²SCAN+rVV10 on Γ alone, at its own lattice constant. The values of HSE06+rVV10, rev-vdW-DF2, RPBE are single points at those structures, and not their own minima or saddles. HSE06's rVV10 has our DFT code's own fitted damping. RPBE has no dispersion. The periodic cell is neutral, with one guest, and the sheet free-standing, with no substrate, metal film or field. Energies are static, with no zero-point or thermal terms, and with collinear spin and no spin–orbit coupling.", "search": "The learned potential PET-MAD-S 1.6 proposed the structures: it dropped the atom on up to ten spots of each face (or of one, where they're alike) and put it at 16 random places in the sheet, all within 2.3 Å of the cell's middle, and relaxed 5 ways through, of which 2 had their minima relaxed in DFT. The minima and tops given here were then relaxed in r²SCAN+rVV10, with every atom free and the cell fixed, the tops by a climbing elastic band. The atom was also dropped on any of the usual sites that those lacked in r²SCAN+rVV10 itself. The path is the lowest over all those hops, which may be joined through copies by symmetry. Hops that looked far lower than the highest weren't climbed. No path was tried on which the atom stays behind in place of one of the sheet's, so a lower route may exist.", "lab_check": "The barriers are unchecked, as we found no measured one for a metal's passage through a known opening. Against related measurements, mostly on supported sheets or bulk crystals, r²SCAN+rVV10 missed two of our marks. Taking a top under the free atom's energy plus 0.3 eV as passable, it gave 4 of 5 reported outcomes (3 of them inferred with DFT's help), but not the only one that was blocked, Au at bilayer silica. For K on graphene it gave a binding 46% (0.46 eV) stronger, and a height just over 7% lower, than those on graphite, against marks of 25% and 7%. It met our marks on 6 bond lengths in graphene's holes (1.2% off on average; 4 are EXAFS fits of N-doped carbon powders) and on adatoms' sites and magnetism (5 of 6 right, but not Co's site).", "known_errors": "The search can miss a lower path or minimum. A second one, with other random starts and twice the effort, moved 5 of 58 random cases' barriers by over 0.1 eV: one down by 0.4 eV (53%), and four up by 8 to 14%. Another learned potential led DFT to a barrier over 0.1 eV lower in 2 of 27 (by 4 to 5%), and to such a deeper minimum in 1 of 28 (by 7% of its binding). Cells about twice as large moved 10 barriers by 0.05 eV on average (1.5% of their mean, but 45% of the smallest), and their binding energies by up to 7%, though the cases that depend most on the k-mesh weren't among them. In 4 cases VASP, on the same structures, differed by up to 0.02 eV in the barrier (at most 8%) and up to 0.13 eV in the binding energy (29% of that one).", "definitions": "A minimum counts if the guest has pulled none of the sheet's atoms from its place, or else only where no other was found. A landing is the lowest such one that an atom dropped from that side relaxed into, which can lie within the sheet, or at which the proposed paths stopped at over 0.5 Å from the middle on that side, if the way from there has the same top. A barrier is the path's top over that landing, so it leaves out the energy to get away again afterwards. The binding energy is the free atom's and the empty sheet's, less that of the deepest minimum that counts, which needn't lie on the path. A height is over the sheet's middle plane, as that lies about the atom. The solid metal is fcc Cu.", "empty_sheet": {"cell": "B36N36", "unstrained_lattice_constant_A": 2.499, "faces_are_alike": true, "widest_straight_channel_radius_to_the_nuclei_A": 1.5, "buckling_A": 0.0, "cell_moment_muB": {"r²SCAN+rVV10": 0.0, "HSE06+rVV10": 0.0, "rev-vdW-DF2": 0.0, "RPBE": 0.0}, "highest_filled_and_lowest_empty_level_from_the_upper_vacuum_eV": {"r²SCAN+rVV10": [-6.19, -1.14], "HSE06+rVV10": [-6.73, -1.08]}}, "free_atom_moment_muB": {"r²SCAN+rVV10": 1.0, "HSE06+rVV10": 1.0, "rev-vdW-DF2": 1.0, "RPBE": 1.0}, "energies": {"barrier_from_above_eV": {"r²SCAN+rVV10": 5.1, "HSE06+rVV10": 5.38, "rev-vdW-DF2": 5.41, "RPBE": 5.55}, "binding_energy_eV": {"r²SCAN+rVV10": 0.67, "HSE06+rVV10": 0.31, "rev-vdW-DF2": 0.42, "RPBE": -0.04}, "top_over_the_free_atom_eV": {"r²SCAN+rVV10": 4.43, "HSE06+rVV10": 5.06, "rev-vdW-DF2": 4.99, "RPBE": 5.59}, "deepest_minimum_over_the_solid_metal_eV": {"r²SCAN+rVV10": 3.47}, "top_over_the_solid_metal_eV": {"r²SCAN+rVV10": 8.57}}, "agreement": {"barrier_from_above": "The 4 functionals span 0.45 eV (9% of r²SCAN+rVV10's value), and agree on the sign.", "binding_energy": "The 4 functionals span 0.71 eV (106% of r²SCAN+rVV10's value), and differ in sign.", "top_over_the_free_atom": "The 4 functionals span 1.16 eV (26% of r²SCAN+rVV10's value), and agree on the sign."}, "rates": {"about": "log₁₀ of the passages a second of an atom at the upper landing, by Arrhenius's law with an assumed, and not calculated, attempt frequency of 10¹³ per second. It leaves out getting away on the far side, and the atom's leaving by easier ways.", "at_100_C": {"r²SCAN+rVV10": -55.9, "HSE06+rVV10": -59.7, "rev-vdW-DF2": -60.1, "RPBE": -62.0, "spread_in_decades": 6.1}, "at_400_C": {"r²SCAN+rVV10": -25.2, "HSE06+rVV10": -27.3, "rev-vdW-DF2": -27.5, "RPBE": -28.6, "spread_in_decades": 3.4}}, "landing_from_above": {"height_A": 2.07, "nearest_neighbours_A": {"N": [2.06]}, "guest_hirshfeld_moment_muB": 0.82, "guest_bader_charge_e": 0.01, "largest_move_of_a_sheet_atom_A": 0.03, "cell_moment_muB": {"r²SCAN+rVV10": 1.0, "HSE06+rVV10": 1.0, "rev-vdW-DF2": 1.0, "RPBE": 1.0}, "highest_filled_and_lowest_empty_level_from_the_upper_vacuum_eV": {"r²SCAN+rVV10": [-4.18, -2.6], "HSE06+rVV10": [-4.15, -2.29]}}, "top_of_the_path": {"height_A": -0.95, "nearest_neighbours_A": {"N": [1.88, 1.93, 2.15], "B": [1.93, 2.15, 2.19]}, "guest_hirshfeld_moment_muB": 0.08, "guest_bader_charge_e": 0.6, "sheet_bonds_opened": ["B–N from 1.50 to 2.43 Å", "B–N from 1.50 to 2.73 Å"], "largest_move_of_a_sheet_atom_A": 1.27, "cell_moment_muB": {"r²SCAN+rVV10": 1.0, "HSE06+rVV10": 1.0, "rev-vdW-DF2": 1.0, "RPBE": 1.0}, "highest_filled_and_lowest_empty_level_from_the_upper_vacuum_eV": {"r²SCAN+rVV10": [-4.08, -1.93], "HSE06+rVV10": [-4.58, -1.68]}, "energy_of_bending_the_sheet_alone_eV": 7.81}, "path": {"about": "From above to below, in r²SCAN+rVV10. Energies count from the landing from above, and the images' include the smearing's entropy.", "steps": [{"minimum_eV": 0.0, "height_A": 2.07, "nearest_neighbours_A": {"N": [2.06]}}, {"hop": "climbed", "top_eV": 5.1, "images_height_A": [2.07, 1.87, 1.36, 0.79, -0.35, -0.95, -1.49, -2.07, -2.07], "images_eV": [0.0, 0.39, 3.29, 4.86, 5.07, 5.1, 3.1, 0.17, 0.0], "images_cell_moment_muB": [1.0, 1.0, 1.0, 1.0, 1.0, 1.0, 1.0, 1.0, 1.0]}, {"minimum_eV": 0.0, "height_A": -2.07, "nearest_neighbours_A": {"N": [2.06]}}]}, "structures": {"about": "Cartesian positions in Å, from r²SCAN+rVV10, of the guest and of 24 of the sheet's atoms about its way.", "cell": [[15.596, 0.0, 0.0], [-7.798, 13.507, 0.0], [0.0, 0.0, 14.0]], "empty": ["B 0.00 1.50 0.00", "N 1.30 0.75 0.00", "B -1.30 3.75 0.00", "N 0.00 3.00 0.00", "B 2.60 -3.00 0.00", "B 1.30 -0.75 0.00", "N 2.60 -1.50 0.00", "B 2.60 1.50 0.00", "N 3.90 0.75 0.00", "B 1.30 3.75 0.00", "N 2.60 3.00 0.00", "B 3.90 -0.75 0.00", "N -3.90 0.75 0.00", "B -2.60 -3.00 0.00", "N -1.30 -3.75 0.00", "B -3.90 -0.75 0.00", "N -2.60 -1.50 0.00", "B -2.60 1.50 0.00", "N -1.30 0.75 0.00", "N -2.60 3.00 0.00", "B 0.00 -3.00 0.00", "N 1.30 -3.75 0.00", "B -1.30 -0.75 0.00", "N 0.00 -1.50 0.00"], "landing_from_above": ["Cu -1.29 0.75 2.08", "B 0.02 1.51 0.02", "N 1.31 0.75 0.00", "B -1.30 3.76 0.00", "N 0.00 3.01 0.00", "B 2.60 -3.00 0.00", "B 1.30 -0.75 0.00", "N 2.60 -1.50 0.00", "B 2.61 1.50 0.00", "N 3.90 0.75 0.00", "B 1.30 3.76 0.00", "N 2.60 3.00 0.00", "B 3.90 -0.75 0.00", "N -3.90 0.75 0.00", "B -2.60 -3.01 0.00", "N -1.30 -3.75 0.00", "B -3.90 -0.75 0.00", "N -2.60 -1.51 0.00", "B -2.62 1.51 0.02", "N -1.30 0.75 0.02", "N -2.60 3.01 0.00", "B 0.00 -3.01 0.00", "N 1.30 -3.75 0.00", "B -1.30 -0.77 0.02", "N 0.00 -1.51 0.00"], "top_of_the_path": ["Cu -0.10 0.10 -1.10", "B -0.44 1.95 -0.72", "N 1.46 0.57 -0.07", "B -1.39 3.90 -0.09", "N -0.07 3.20 -0.24", "B 2.65 -3.07 0.10", "B 1.44 -0.85 0.12", "N 2.70 -1.60 0.13", "B 2.63 1.43 -0.06", "N 3.95 0.71 0.04", "B 1.30 3.79 -0.10", "N 2.58 2.97 -0.08", "B 3.96 -0.79 0.08", "N -3.91 0.77 -0.11", "B -2.60 -3.07 0.05", "N -1.29 -3.82 0.06", "B -3.87 -0.75 0.00", "N -2.59 -1.58 0.10", "B -2.73 1.67 -0.41", "N -1.55 1.29 -1.12", "N -2.68 3.13 -0.07", "B 0.04 -3.12 0.07", "N 1.34 -3.82 0.07", "B -1.27 -1.00 0.34", "N 0.07 -1.64 0.16"]}, "run_times": ["relaxation with r²SCAN+rVV10 in our DFT code (2 atoms): 4 s on 8 vCPUs (AMD EPYC).", "starting structures, relaxed by the learned potential PET-MAD-S 1.6 (72 atoms): 56 s on 4 vCPUs (AMD EPYC).", "r²SCAN+rVV10 relaxations in our DFT code, with searches for lower electronic states, 9 runs (72 to 73 atoms): 21 to 142 s each on 16 vCPUs (AMD EPYC).", "a search for resting places and paths, by the learned potential PET-MAD-S 1.6 (73 atoms): 381 s on 8 vCPUs (AMD EPYC).", "r²SCAN+rVV10 climbing elastic band in our DFT code, with a search for lower electronic states at its top, 2 runs (73 atoms): 728 to 1,094 s each on 16 vCPUs (AMD EPYC).", "single points in our DFT code, with searches for lower electronic states, by r²SCAN+rVV10, rev-vdW-DF2, RPBE, 4 runs (1 to 73 atoms): 37 to 150 s each on 16 vCPUs (AMD EPYC).", "HSE06+rVV10 single point in our DFT code, started from r²SCAN+rVV10's, with searches for lower electronic states, 4 runs (1 to 73 atoms): 15 to 26 s each on one H200.", "single points in our DFT code, with searches for lower electronic states, by r²SCAN+rVV10 (72 atoms): 57 s on 16 vCPUs (AMD EPYC).", "r²SCAN+rVV10 relaxation of the solid metal in our DFT code (1 atoms): 9 s on 8 vCPUs (AMD EPYC)."]}